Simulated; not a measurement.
{"formula": "CaZnSnF6", "space_group": "P312", "property": "Bader charges", "method": {"name": "r²SCAN, with Bader's analysis of the density", "program": "our DFT code", "known_error": "In our tests on over 100 crystals, our DFT code's and VASP's mean charges of an element differed by 0.01 e in the median, and by about 0.3 e at most, in perchlorates, where our DFT code's match a calculation with all the electrons."}, "notes": ["A Bader charge is not an oxidation state: in a salt it's usually smaller, and in an alloy it also counts how the atoms share the space.", "Our own script averages the atoms' charges, and gives any maximum of the density on a bond between two like atoms of a non-metal or metalloid to those atoms.", "The values leave out spin–orbit coupling.", "The remaining notes are on the crystal's structure and ground state.", "The gap of a halide in r²SCAN is typically 25 to 35% too narrow, by our tests."], "structure": {"cell": {"a": 5.631, "c": 5.004}, "sites": [["Ca", "1a", 0, 0, 0], ["Zn", "1c", "1/3", "2/3", 0], ["Sn", "1f", "2/3", "1/3", 0.5], ["F", "6l", 0.0322, 0.3606, 0.2238]], "relaxed_in": "r²SCAN", "starting_structure": "a calculated one from the Alexandria database"}, "values": {"mean_charges_e": {"Ca": 1.67, "Zn": 1.51, "Sn": 1.69, "F": -0.81}, "mean_basin_volumes_Å3": {"Ca": 11.8, "Zn": 8.7, "Sn": 20.5, "F": 16.0}}, "ground_state": {"method": "r²SCAN", "program": "our DFT code", "energy_above_hull_meV_per_atom": 111, "magnetic_order": "none"}, "run_times": {"this_property": ["Our DFT code, r²SCAN single point with Bader charges (9 atoms, 324 k-points): 13 s on 4 vCPUs (AMD EPYC)."]}}